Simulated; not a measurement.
{"series": "Crystals in Fm-3m with 2 In, 1 Li and 1 X in the primitive cell (further candidates)", "what_changes": "the element X, and at times its site or the structure's type", "about": "These values are gathered from the members' own records, and the series may have further members that aren't given here. A pair of members is compared in the methods that have both. The methods disagree on it if two put it in opposite orders, each by more than any stated margin, and it's otherwise too close to tell if one is within that margin. Signs are counted likewise. A percentage is null where the mean size is within the margin. Agreement between methods doesn't show that they're right.", "quantities": [{"quantity": "the mean ρλ at 295 K, in 1e-16 Ω m²", "methods_and_checks": ["Plane-wave PAW DFT, on perfect crystals, each at its functional's own 0 K lattice."], "members": [{"member": "LiRuIn2 (space group Fm-3m)", "r²SCAN": 9.89, "PBEsol": 9.8, "RPBE": 10.4, "r²SCAN with spin–orbit coupling": 10.0, "LAK": 9.89, "TASK": 9.86, "HSE06": 9.73}, {"member": "LiRhIn2 (space group Fm-3m)", "note": "In HSE06 the program warned of a possible lower state, with a gap or unpaired spins, though true metals can get that warning too. A search of the primitive cell found none.", "r²SCAN": 9.47, "PBEsol": 9.36, "RPBE": 9.78, "r²SCAN with spin–orbit coupling": 9.59, "LAK": 9.5, "TASK": 9.46, "HSE06": 9.44}, {"member": "LiPdIn2 (space group Fm-3m)", "r²SCAN": 12.1, "PBEsol": 12.1, "RPBE": 11.7, "r²SCAN with spin–orbit coupling": 12.3, "LAK": 12.5, "TASK": 11.6, "HSE06": 12.3}, {"member": "LiIrIn2 (space group Fm-3m)", "note": "In HSE06 the program warned of a possible lower state, with a gap or unpaired spins, though true metals can get that warning too. A search of the primitive cell found none.", "r²SCAN": 9.74, "PBEsol": 9.64, "RPBE": 10.1, "r²SCAN with spin–orbit coupling": 10.2, "LAK": 9.77, "TASK": 9.77, "HSE06": 9.73}], "agreement": {"margin": 0.05, "all methods": {"on_each_member's_sign": {"agree": 4, "disagree": 0}, "on_each_pair's_order": {"agree": 5, "disagree": 1}}, "PBEsol against r²SCAN": {"on_each_member's_sign": {"agree": 4, "disagree": 0}, "on_each_pair's_order": {"agree": 6, "disagree": 0}, "mean_difference": -0.075, "mean_absolute_difference_as_percent_of_the_mean_size": 0.7, "mean_absolute_difference_in_changes_between_members_as_percent_of_their_mean_size": 4.2}, "RPBE against r²SCAN": {"on_each_member's_sign": {"agree": 4, "disagree": 0}, "on_each_pair's_order": {"agree": 6, "disagree": 0}, "mean_difference": 0.195, "mean_absolute_difference_as_percent_of_the_mean_size": 3.8, "mean_absolute_difference_in_changes_between_members_as_percent_of_their_mean_size": 34.6}, "r²SCAN with spin–orbit coupling against r²SCAN": {"on_each_member's_sign": {"agree": 4, "disagree": 0}, "on_each_pair's_order": {"agree": 5, "disagree": 1}, "mean_difference": 0.222, "mean_absolute_difference_as_percent_of_the_mean_size": 2.2, "mean_absolute_difference_in_changes_between_members_as_percent_of_their_mean_size": 14.1}, "LAK against r²SCAN": {"on_each_member's_sign": {"agree": 4, "disagree": 0}, "on_each_pair's_order": {"agree": 6, "disagree": 0}, "mean_difference": 0.115, "mean_absolute_difference_as_percent_of_the_mean_size": 1.1, "mean_absolute_difference_in_changes_between_members_as_percent_of_their_mean_size": 14.9}, "TASK against r²SCAN": {"on_each_member's_sign": {"agree": 4, "disagree": 0}, "on_each_pair's_order": {"agree": 6, "disagree": 0}, "mean_difference": -0.128, "mean_absolute_difference_as_percent_of_the_mean_size": 1.4, "mean_absolute_difference_in_changes_between_members_as_percent_of_their_mean_size": 20.0}, "HSE06 against r²SCAN": {"on_each_member's_sign": {"agree": 4, "disagree": 0}, "on_each_pair's_order": {"agree": 5, "disagree": 0, "too_close_to_tell": 1}, "mean_difference": 0.0, "mean_absolute_difference_as_percent_of_the_mean_size": 1.0, "mean_absolute_difference_in_changes_between_members_as_percent_of_their_mean_size": 13.7}}}, {"quantity": "the bulk's mean phonon-limited resistivity at 295 K, in µΩ cm", "methods_and_checks": ["Plane-wave PAW DFT, on perfect crystals, each at its functional's own 0 K lattice. The linearised Boltzmann equation was solved with harmonic phonons and their couplings from density-functional perturbation theory. It leaves out thermal expansion, anharmonicity, defects, and scattering by other electrons or by spins. A mean resistivity is that of the mean conductivity. A mean free path is the Fermi surface's ρλ over the resistivity, unless it's weighted by the current. This method missed its lab check. At room temperature the main method differed from the measured phonon-limited resistivities of 10 compounds by a factor of 1.6 on average (7 too low). Studies of one compound can differ by 70%. It differed from 16 less certain values, most of which include defects' resistance, by a factor of 1.9 on average (15 too low)."], "members": [{"member": "LiRuIn2 (space group Fm-3m)", "r²SCAN": 11.2, "PBEsol": 10.1, "RPBE": 11.9, "r²SCAN with spin–orbit coupling": 11.8}, {"member": "LiRhIn2 (space group Fm-3m)", "r²SCAN": 8.57, "PBEsol": 8.28, "RPBE": 10.5, "r²SCAN with spin–orbit coupling": 8.95}, {"member": "LiPdIn2 (space group Fm-3m)", "r²SCAN": 9.55, "PBEsol": 9.84, "RPBE": 10.5, "r²SCAN with spin–orbit coupling": 9.76}, {"member": "LiIrIn2 (space group Fm-3m)", "r²SCAN": 8.98, "PBEsol": 8.75, "RPBE": 10.7, "r²SCAN with spin–orbit coupling": 10.5}], "agreement": {"margin": 0.05, "all methods": {"on_each_member's_sign": {"agree": 4, "disagree": 0}, "on_each_pair's_order": {"agree": 4, "disagree": 1, "too_close_to_tell": 1}}, "PBEsol against r²SCAN": {"on_each_member's_sign": {"agree": 4, "disagree": 0}, "on_each_pair's_order": {"agree": 6, "disagree": 0}, "mean_difference": -0.333, "mean_absolute_difference_as_percent_of_the_mean_size": 5.0, "mean_absolute_difference_in_changes_between_members_as_percent_of_their_mean_size": 50.0}, "RPBE against r²SCAN": {"on_each_member's_sign": {"agree": 4, "disagree": 0}, "on_each_pair's_order": {"agree": 4, "disagree": 1, "too_close_to_tell": 1}, "mean_difference": 1.32, "mean_absolute_difference_as_percent_of_the_mean_size": 13.8, "mean_absolute_difference_in_changes_between_members_as_percent_of_their_mean_size": 52.7}, "r²SCAN with spin–orbit coupling against r²SCAN": {"on_each_member's_sign": {"agree": 4, "disagree": 0}, "on_each_pair's_order": {"agree": 5, "disagree": 1}, "mean_difference": 0.677, "mean_absolute_difference_as_percent_of_the_mean_size": 7.1, "mean_absolute_difference_in_changes_between_members_as_percent_of_their_mean_size": 49.1}}}, {"quantity": "the mean resistivity of a 10 nm square line with diffuse walls at 295 K, in µΩ cm", "methods_and_checks": ["Plane-wave PAW DFT, on perfect crystals, each at its functional's own 0 K lattice. Each film or square line is a flawless single crystal at 295 K, with the bulk's bands, and with walls that are assumed to scatter every electron diffusely. Grain boundaries, liners, surface states and confinement are left out, so the narrowest widths only show that model's limit. It's solved in the relaxation-time approximation, in which each state takes the transport time of the nearest patch of the Fermi surface in the bulk's full Boltzmann solution for scattering by phonons. A mean is over 192 evenly spread orientations, as for long grains in series. This model passed its lab check on elemental metals' films. With diffuse faces the main method differed from 16 measured rises in resistivity of thin single-crystal films, of 6 elemental metals and nearly all from one laboratory, by 39% on average (12 too low), where our limit for passing is 50%, and gave about half of the one magnet's. It differed from 12 less certain values by a factor of 1.5 on average. An earlier study of this model missed a stricter limit on more films. Lines are unchecked. No compound has a firm check."], "members": [{"member": "LiRuIn2 (space group Fm-3m)", "r²SCAN": 20.7, "PBEsol": 19.5, "RPBE": 21.8, "r²SCAN with spin–orbit coupling": 21.4}, {"member": "LiRhIn2 (space group Fm-3m)", "r²SCAN": 17.6, "PBEsol": 17.2, "RPBE": 19.6, "r²SCAN with spin–orbit coupling": 18.1}, {"member": "LiPdIn2 (space group Fm-3m)", "r²SCAN": 21.7, "PBEsol": 22.1, "RPBE": 21.9, "r²SCAN with spin–orbit coupling": 22.1}, {"member": "LiIrIn2 (space group Fm-3m)", "r²SCAN": 18.4, "PBEsol": 18.0, "RPBE": 20.4, "r²SCAN with spin–orbit coupling": 20.3}], "agreement": {"margin": 0.2, "all methods": {"on_each_member's_sign": {"agree": 4, "disagree": 0}, "on_each_pair's_order": {"agree": 5, "disagree": 0, "too_close_to_tell": 1}}, "PBEsol against r²SCAN": {"on_each_member's_sign": {"agree": 4, "disagree": 0}, "on_each_pair's_order": {"agree": 6, "disagree": 0}, "mean_difference": -0.4, "mean_absolute_difference_as_percent_of_the_mean_size": 3.1, "mean_absolute_difference_in_changes_between_members_as_percent_of_their_mean_size": 32.9}, "RPBE against r²SCAN": {"on_each_member's_sign": {"agree": 4, "disagree": 0}, "on_each_pair's_order": {"agree": 5, "disagree": 0, "too_close_to_tell": 1}, "mean_difference": 1.33, "mean_absolute_difference_as_percent_of_the_mean_size": 6.8, "mean_absolute_difference_in_changes_between_members_as_percent_of_their_mean_size": 43.2}, "r²SCAN with spin–orbit coupling against r²SCAN": {"on_each_member's_sign": {"agree": 4, "disagree": 0}, "on_each_pair's_order": {"agree": 6, "disagree": 0}, "mean_difference": 0.875, "mean_absolute_difference_as_percent_of_the_mean_size": 4.5, "mean_absolute_difference_in_changes_between_members_as_percent_of_their_mean_size": 32.2}}}]}